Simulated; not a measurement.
{"formula": "Zr4AgIn", "space_group": "Cmmm", "property": "relaxed structure and formation energy", "method": {"name": "r²SCAN", "program": "dft", "known_error": "On alloys and other crystals with few anions or none in our tests, it missed measured formation enthalpies by 0.05 eV per atom and volumes by 1.5% on average. Its competing phases and elements may have used any of our builds. Put on one zero, their energies agreed within 0.13 meV per atom in nine of ten, but about one magnetic run in fifty ended in another state."}, "notes": ["The hull is built from a list of measured and predicted phases of these elements, in the same method. Most of those were relaxed by a learned potential and then loosely by DFT, which in a few left the potential's cell as it was.", "In our tests the cohesive energies of 22 transition metals missed by 0.4 eV per atom on average, and a compound carries its elements' errors in proportion.", "The states at the Fermi level are averaged over about 0.1 eV.", "A label such as Zr1 counts that element's sites, in the structure's order.", "The formation energy is relative to ω-Zr (lower in r²SCAN than its usual form), fcc Ag and tetragonal In.", "Our list of phases has no other structure of this formula, so none was compared."], "structure": {"cell": {"a": 4.375, "b": 13.695, "c": 4.367}, "sites": [["Zr", "4i", 0, 0.3335, 0], ["Zr", "4j", 0, 0.1651, 0.5], ["Ag", "2a", 0, 0, 0], ["In", "2c", 0.5, 0, 0.5]], "relaxed_in": "r²SCAN", "before_relaxation": {"source": "a calculated one from the Alexandria database", "space_group": "Cmmm", "cell": {"a": 4.337, "b": 13.95, "c": 4.353}, "sites": [["Zr", "4i", 0, 0.3319, 0], ["Zr", "4j", 0, 0.1664, 0.5], ["Ag", "2a", 0, 0, 0], ["In", "2c", 0.5, 0, 0.5]]}}, "values": {"formation_energy_eV_per_atom": -0.171, "energy_above_hull_meV_per_atom": 68, "cohesive_energy_eV_per_atom": 4.84, "band_gap_eV": 0.0, "states_at_fermi_level_per_eV_per_atom": 0.96, "unenhanced_sommerfeld_coefficient_mJ_per_K2_per_mol_of_atoms": 2.26, "density_g_per_cm3": 7.46, "volume_Å3_per_atom": 21.81, "magnetic_order": "none", "dimensions_of_bonding": 3, "is_polar": false, "nearest_neighbours_Å": {"Ag–In": 3.09, "Zr–Zr": 3.09}, "neighbours": {"Zr1": "8 Zr (4 at 3.09, 2 at 3.16 and 2 at 3.18 Å), 2 In at 3.16 Å and 2 Ag at 3.16 Å [cuboctahedron]", "Zr2": "8 Zr (4 at 3.09, 2 at 3.18 and 2 at 3.19 Å), 2 Ag at 3.14 Å and 2 In at 3.15 Å [cuboctahedron]", "Ag": "4 In at 3.09 Å and 8 Zr (4 at 3.14 and 4 at 3.16 Å) [cuboctahedron]", "In": "4 Ag at 3.09 Å and 8 Zr (4 at 3.15 and 4 at 3.16 Å) [cuboctahedron]"}, "lowest_mixture_of_other_formulas": [{"formula": "Zr3In", "space_group": "Pm-3m", "share_of_atoms": 0.667, "formation_energy_eV_per_atom": -0.298, "structure_is_from": "the Materials Project"}, {"formula": "ZrAg", "space_group": "P4/nmm", "share_of_atoms": 0.333, "formation_energy_eV_per_atom": -0.123, "structure_is_from": "the Materials Project"}], "energy_above_that_mixture_meV_per_atom": 68}, "notes_on_the_results": {"notes": ["DFT reaches this structure both by itself and after a learned potential has taken the relaxation's first steps. No distortion of lower symmetry was looked for, except any that an order of spins or orbitals brings, so the crystal may be unstable against one.", "No lower state came from starting with parallel or opposed spins."]}, "run_times": {"relaxation_and_ground_state": ["The learned potential PET-MAD, first guess at the structure, which DFT may not use (6 atoms): 13 s on 4 vCPUs (AMD EPYC).", "r²SCAN single point, 16 runs: from 8 s (6 atoms, 240 k-points, light settings) to 34 s (12 atoms, 120 k-points, spin-polarised, light settings) on 4 vCPUs (AMD EPYC), summing to 4.3 min.", "r²SCAN single point, 2 runs (12 atoms, 120 k-points, spin-polarised, light settings): 12 to 15 s each on 16 vCPUs (AMD EPYC).", "r²SCAN relaxation, 3 runs (6 atoms): from 13 s (120 k-points, 4 steps) to 31 s (256 k-points, 9 steps) on 4 vCPUs (AMD EPYC), summing to 68 s.", "r²SCAN relaxation (6 atoms, 672 k-points, 5 steps): 13 s on 16 vCPUs (AMD EPYC).", "r²SCAN single point with band energies (6 atoms, 324 k-points, bands at 286 k-points): 8 s on 16 vCPUs (AMD EPYC).", "Together these used 35 vCPU-minutes."]}}